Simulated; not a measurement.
{"conductor": "TiN (rock salt)", "space_group": "Fm-3m (225)", "shape": "a free-standing (111) film with both faces ending in Ti", "atoms_in_the_bare_cut's_repeat": "Ti3N2", "nominal_thickness_nm_at_r²SCAN's_lattice": 0.61, "series": ["The (111) films of TiN (rock salt) with both faces ending in Ti", "Conductors' bare films of about 0.7 nm in thickness"], "about": "The ballistic conductance counts the channels that are open along the current, with the atoms at rest. It's the most that this perfect periodic structure could pass, with ideal contacts, and isn't a resistivity: a real line conducts far less once it's longer than a mean free path, and roughness can scatter its surface's states most.", "method": "Plane-wave PAW DFT in VASP, in r²SCAN, PBEsol and RPBE, at 450 eV, with the datasets N and Ti_pv, about 15 Å of vacuum and no dipole correction. The structure is r²SCAN's, and in PBEsol and RPBE it's scaled evenly to that method's own bulk volume, without being relaxed again. The self-consistent run, which gives the work function, has a Gaussian smearing of 0.06 eV, and k-points that span 60 Å or more. In its fixed potential we took the bands and their slopes at 931 k-points in r²SCAN, on a mesh that is 3 times as fine near the Fermi level. Our own script then continued each level linearly across its cell of that mesh, found the chemical potential at 300 K, and averaged the number of open channels over the electrons' energies. The bulk's values are calculated likewise, along the same direction. The nominal thickness is that of a layer that holds the conductor's atoms at the bulk's mean volume for an atom. The excess energy is at 0 K, over as much of the bulk crystal as its atoms make, with the rest as Ti metal. That is a lower bound, as the conductor may form a richer compound before it can stand beside that element. 1 fΩ m² is 10⁻¹⁵ Ω m², and one quantum is 77.5 µS.", "structure_found_by": "It's a flat cut through the crystal. It keeps r²SCAN's bulk lattice along its plane, in the shortest repeat. PBEsol relaxed all its atoms, both as cut and from a shaken start with no symmetry. The shaken one ended no lower, to within 4 meV, so r²SCAN then relaxed the other. Longer repeats and other packings weren't searched, so it needn't be the lowest form, and a real film might reconstruct or break up. r²SCAN's relaxation has 0.1 eV of smearing, and k-points that span 40 Å or more. With those it also tried a start with parallel moments and one with mixed signs. The cell is 0.125 eV lower with moments, so it was relaxed again with them, and the other methods start from those. Each method's final run also started from larger moments, whose state is taken, with no further relaxation, if it's over 3 meV lower. Another magnetic order may be lower still.", "tests": "Our sums gave free electrons' exact conductance within 1% in one, two and three dimensions, but they can miscount at a node or a small gap, usually upwards, unless the mesh there is very fine. Several metals' bulk conductances are within about 1% of those that a second code, our DFT code, gave by another method, and CoSi's and CuAl2's within 3%. A finer mesh moved most tested bulks' by at most about 1%. In seven films, of Cu, Ru, Mo, NiAl, MoP, CoSi and NbAs, a cutoff of 600 eV, 5 Å more vacuum, denser k-points or a finer mesh for the bands moved r²SCAN's conductance by at most 1.1%, its excess energy by 0.4% and its work function by 0.03 eV (0.7%). ", "lab_check": "The conductance hasn't been checked against measurements. The work functions missed our check, on 24 clean faces of ten elements, in films of 1.5 nm or more, against Derry, Kern and Worth's recommended values (as arXiv:1902.07811 quotes them). On average r²SCAN's were 0.28 eV (5.9%) off, PBEsol's 0.20 eV (4.2%) and RPBE's 0.41 eV (8.7%), mostly too low, where our mark was 5%. Their changes between faces were 38 to 43% off, against a mark of 35%, though about 89% had the right sign.", "doubts": ["Some of these results are doubtful; see the notes after them."], "results": {"r²SCAN": {"ballistic_conductance_along": {"[10-1]": {"in_quanta_of_2e2_over_h_per_nm_of_width": 4.98, "per_area_of_the_cross_section_per_fOhm_m2": 0.631, "the_bulk's_per_fOhm_m2": 1.26, "over_the_bulk's": 0.502, "quanta_with_the_chemical_potential_shifted_by_eV": {"-0.2": 5.27, "-0.1": 4.97, "+0.1": 5.82, "+0.2": 6.22}, "percent_in_the_up_spin": 17, "conductivity_over_the_bulk's_if_all_states_had_one_lifetime": 0.226}, "[1-21]": {"in_quanta_of_2e2_over_h_per_nm_of_width": 4.98, "per_area_of_the_cross_section_per_fOhm_m2": 0.632, "the_bulk's_per_fOhm_m2": 1.28, "over_the_bulk's": 0.493, "quanta_with_the_chemical_potential_shifted_by_eV": {"-0.2": 5.27, "-0.1": 4.95, "+0.1": 5.85, "+0.2": 6.34}, "percent_in_the_up_spin": 17, "conductivity_over_the_bulk's_if_all_states_had_one_lifetime": 0.226}}, "density_of_states_at_the_chemical_potential_per_eV_and_atom_of_the_conductor": 0.488, "the_bulk's_density_of_states": 0.409, "work_function_eV": 4.49, "excess_energy_eV_per_atom": 0.371, "excess_energy_per_nominal_surface_J_m2": 1.91, "moments_in_the_atoms'_spheres_muB": {"least": -0.17, "most": 0.82, "sum": 1.47}}, "PBEsol": {"lengths_scaled_by": 0.9933, "ballistic_conductance_along": {"[10-1]": {"in_quanta_of_2e2_over_h_per_nm_of_width": 5.59, "per_area_of_the_cross_section_per_fOhm_m2": 0.714, "the_bulk's_per_fOhm_m2": 1.27, "over_the_bulk's": 0.563, "quanta_with_the_chemical_potential_shifted_by_eV": {"-0.2": 7.08, "-0.1": 6.38, "+0.1": 5.21, "+0.2": 5.8}, "percent_in_the_up_spin": 28, "conductivity_over_the_bulk's_if_all_states_had_one_lifetime": 0.217}, "[1-21]": {"in_quanta_of_2e2_over_h_per_nm_of_width": 5.67, "per_area_of_the_cross_section_per_fOhm_m2": 0.724, "the_bulk's_per_fOhm_m2": 1.3, "over_the_bulk's": 0.559, "quanta_with_the_chemical_potential_shifted_by_eV": {"-0.2": 6.79, "-0.1": 6.3, "+0.1": 5.32, "+0.2": 5.93}, "percent_in_the_up_spin": 28, "conductivity_over_the_bulk's_if_all_states_had_one_lifetime": 0.217}}, "density_of_states_at_the_chemical_potential_per_eV_and_atom_of_the_conductor": 0.657, "the_bulk's_density_of_states": 0.404, "work_function_eV": 4.56, "excess_energy_eV_per_atom": 0.379, "excess_energy_per_nominal_surface_J_m2": 1.98, "moments_in_the_atoms'_spheres_muB": {"least": -0.05, "most": 0.72, "sum": 1.39}}, "RPBE": {"lengths_scaled_by": 1.0095, "ballistic_conductance_along": {"[10-1]": {"in_quanta_of_2e2_over_h_per_nm_of_width": 5.24, "per_area_of_the_cross_section_per_fOhm_m2": 0.658, "the_bulk's_per_fOhm_m2": 1.23, "over_the_bulk's": 0.535, "quanta_with_the_chemical_potential_shifted_by_eV": {"-0.2": 6.46, "-0.1": 5.6, "+0.1": 5.17, "+0.2": 5.7}, "percent_in_the_up_spin": 24, "conductivity_over_the_bulk's_if_all_states_had_one_lifetime": 0.217}, "[1-21]": {"in_quanta_of_2e2_over_h_per_nm_of_width": 5.29, "per_area_of_the_cross_section_per_fOhm_m2": 0.665, "the_bulk's_per_fOhm_m2": 1.26, "over_the_bulk's": 0.529, "quanta_with_the_chemical_potential_shifted_by_eV": {"-0.2": 6.28, "-0.1": 5.57, "+0.1": 5.26, "+0.2": 5.82}, "percent_in_the_up_spin": 24, "conductivity_over_the_bulk's_if_all_states_had_one_lifetime": 0.217}}, "density_of_states_at_the_chemical_potential_per_eV_and_atom_of_the_conductor": 0.627, "the_bulk's_density_of_states": 0.44, "work_function_eV": 4.31, "excess_energy_eV_per_atom": 0.327, "excess_energy_per_nominal_surface_J_m2": 1.65, "moments_in_the_atoms'_spheres_muB": {"least": -0.08, "most": 0.75, "sum": 1.4}}}, "agreement_on_the_conductance_per_area": {"[10-1]": {"range_across_methods_as_percent_of_their_mean": 12, "it_is": "below the bulk's in every method"}, "[1-21]": {"range_across_methods_as_percent_of_their_mean": 14, "it_is": "below the bulk's in every method"}}, "inside_the_film": {"about": "In r²SCAN. The shares of the conductance along [10-1] weigh each state by its projections on the atoms' spheres, which favour d orbitals.", "layers": 5, "spacings_of_the_top_layers_in_the_bulk_and_here_A": [[1.222, 1.139], [1.222, 1.248], [1.222, 1.248]], "percent_of_the_conductance_by_layer_from_the_top": [["Ti", 37.4], ["N", 1.4], ["Ti", 22.4], ["N", 1.4], ["Ti", 37.4]]}, "structure_in_r²SCAN": {"repeat_A": [[2.9943, 0.0, 0.0], [1.4972, 2.5932, 0.0]], "currents'_directions": {"[10-1]": [1.0, 0.0, 0.0], "[1-21]": [0.0, -1.0, 0.0]}, "atoms_A": [["Ti", 2.994, 1.729, 7.563], ["N", 0.0, 0.0, 8.702], ["Ti", 1.497, 0.864, 9.95], ["N", 2.994, 1.729, 11.198], ["Ti", 0.0, 0.0, 12.337]], "their_moments_muB": [0.8, 0.0, -0.17, 0.0, 0.8]}, "notes_on_the_results": {"doubts": ["It has moments in r²SCAN, unlike the bulk in these runs. r²SCAN tends to overestimate a metal's moments, so they may be too large or spurious."]}, "run_times": ["r²SCAN relaxation of a bulk crystal, in VASP, 4 runs (2 atoms): 19 to 41 s each on 16 vCPUs (AMD EPYC, Intel Xeon).", "r²SCAN bands of a bulk crystal, in VASP (2 atoms): 343 s on 16 vCPUs (Intel Xeon).", "PBEsol relaxation of a bulk crystal, in VASP, 4 runs (2 atoms): 11 to 24 s each on 16 vCPUs (AMD EPYC, Intel Xeon).", "PBEsol bands of a bulk crystal, in VASP (2 atoms): 87 s on 16 vCPUs (Intel Xeon).", "RPBE relaxation of a bulk crystal, in VASP, 4 runs (2 atoms): 8 to 22 s each on 16 vCPUs (AMD EPYC, Intel Xeon).", "RPBE bands of a bulk crystal, in VASP (2 atoms): 105 s on 16 vCPUs (Intel Xeon).", "PBEsol relaxation of a film, in VASP, 2 runs (5 atoms): 81 to 167 s each on 16 vCPUs (Intel Xeon).", "r²SCAN relaxation of a film, in VASP, 2 runs (5 atoms): 108 to 254 s each on 16 vCPUs (Intel Xeon).", "r²SCAN single point of a film, in VASP, 3 runs (5 atoms): 106 to 773 s each on 16 vCPUs (AMD EPYC, Intel Xeon).", "r²SCAN bands of a film, in VASP (5 atoms): 2,063 s on 16 vCPUs (Intel Xeon).", "r²SCAN single point of a bulk crystal, in VASP, 2 runs (2 atoms): 26 to 90 s each on 16 vCPUs (AMD EPYC, Intel Xeon).", "PBEsol bands of a film, in VASP (5 atoms): 1,120 s on 16 vCPUs (AMD EPYC).", "PBEsol single point of a film, in VASP (5 atoms): 63 s on 16 vCPUs (Intel Xeon).", "PBEsol single point of a bulk crystal, in VASP, 2 runs (2 atoms): 15 to 23 s each on 16 vCPUs (AMD EPYC, Intel Xeon).", "RPBE bands of a film, in VASP (5 atoms): 1,061 s on 16 vCPUs (AMD EPYC).", "RPBE single point of a film, in VASP (5 atoms): 110 s on 16 vCPUs (AMD EPYC).", "RPBE single point of a bulk crystal, in VASP, 2 runs (2 atoms): 20 to 29 s each on 16 vCPUs (AMD EPYC)."]}